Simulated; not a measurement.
{"formula": "K2Si2O5", "space_group": "Cc", "property": "electric field gradients and quadrupole couplings", "method": {"name": "r²SCAN", "program": "dft", "known_error": "In our tests on 74 crystals, 83 quadrupole couplings of various elements lay typically 10% from the measured ones, and within 25% four times in five, though small ones can be far off."}, "notes": ["The gradients are for atoms at rest. Vzz is the tensor's principal value of largest size. A coupling is the size of eQVzz/h, for the isotope's tabulated quadrupole moment Q (Stone, IAEA, INDC(NDS)-0833, 2021). A site's number counts its element's sites in the structure's order.", "The remaining notes are on the crystal's structure and ground state.", "The gap in r²SCAN is typically 20 to 30% too narrow, by our tests."], "caution": "Some of these results are doubtful; see the notes after them.", "structure": {"cell": {"a": 16.445, "b": 11.258, "c": 9.958, "beta": 116.19}, "sites": [["K", "4a", 0, 0.015, 0], ["K", "4a", 0.0221, 0.2366, 0.7626], ["K", "4a", 0.0611, 0.4768, 0.9441], ["K", "4a", 0.1587, 0.2236, 0.6012], ["K", "4a", 0.3106, 0.2318, -0.0035], ["K", "4a", 0.363, 0.2413, 0.4082], ["Si", "4a", 0.1046, 0.2713, 0.2158], ["Si", "4a", 0.2007, 0.0269, 0.3541], ["Si", "4a", 0.2205, 0.4839, 0.8026], ["Si", "4a", 0.3284, 0.0175, 0.7001], ["Si", "4a", 0.3416, 0.4823, 0.6433], ["Si", "4a", 0.446, 0.2525, 0.8028], ["O", "4a", 0.0404, 0.298, 0.3023], ["O", "4a", 0.047, 0.2432, 0.0455], ["O", "4a", 0.1199, 0.058, 0.7625], ["O", "4a", 0.1614, 0.3804, 0.8191], ["O", "4a", 0.1658, 0.3915, 0.2402], ["O", "4a", 0.1791, 0.1705, 0.3202], ["O", "4a", 0.2374, 0.015, 0.5372], ["O", "4a", 0.2557, 0.4411, 0.677], ["O", "4a", 0.2907, 0.0039, 0.828], ["O", "4a", 0.3086, 0.4815, 0.4605], ["O", "4a", 0.3647, 0.1558, 0.7126], ["O", "4a", 0.3818, 0.3959, 0.22], ["O", "4a", 0.4004, 0.0818, 0.2235], ["O", "4a", 0.4155, 0.3716, 0.6954], ["O", "4a", 0.4641, 0.2762, 0.9689]], "relaxed_in": "r²SCAN", "starting_structure": "a measured one from the Crystallography Open Database"}, "values": {"sites": {"K1": {"Vzz_1e21_V_per_m2": 4.47, "asymmetry": 0.2, "Vzz_axis": "at 88° to its shortest bond (to O)", "isotope": "39K", "quadrupole_coupling_size_MHz": 6.52, "highest_NQR_line_MHz": 3.28}, "K2": {"Vzz_1e21_V_per_m2": -0.52, "asymmetry": 0.89, "Vzz_axis": "at 75° to its shortest bond (to O)", "isotope": "39K", "quadrupole_coupling_size_MHz": 0.76, "highest_NQR_line_MHz": 0.427}, "K3": {"Vzz_1e21_V_per_m2": -1.58, "asymmetry": 0.86, "Vzz_axis": "at 39° to its shortest bond (to O)", "isotope": "39K", "quadrupole_coupling_size_MHz": 2.3, "highest_NQR_line_MHz": 1.29}, "K4": {"Vzz_1e21_V_per_m2": 1.15, "asymmetry": 0.26, "Vzz_axis": "at 79° to its shortest bond (to O)", "isotope": "39K", "quadrupole_coupling_size_MHz": 1.68, "highest_NQR_line_MHz": 0.85}, "K5": {"Vzz_1e21_V_per_m2": -1.69, "asymmetry": 0.7, "Vzz_axis": "towards a neighbouring O", "isotope": "39K", "quadrupole_coupling_size_MHz": 2.47, "highest_NQR_line_MHz": 1.33}, "K6": {"Vzz_1e21_V_per_m2": -0.81, "asymmetry": 0.69, "Vzz_axis": "at 53° to its shortest bond (to O)", "isotope": "39K", "quadrupole_coupling_size_MHz": 1.19, "highest_NQR_line_MHz": 0.639}, "Si1": {"Vzz_1e21_V_per_m2": -4.59, "asymmetry": 0.01}, "Si2": {"Vzz_1e21_V_per_m2": -4.67, "asymmetry": 0.1}, "Si3": {"Vzz_1e21_V_per_m2": -4.01, "asymmetry": 0.1}, "Si4": {"Vzz_1e21_V_per_m2": -4.57, "asymmetry": 0.06}, "Si5": {"Vzz_1e21_V_per_m2": -4.44, "asymmetry": 0.12}, "Si6": {"Vzz_1e21_V_per_m2": -4.34, "asymmetry": 0.01}, "O1": {"Vzz_1e21_V_per_m2": 8.21, "asymmetry": 0.34, "isotope": "17O", "quadrupole_coupling_size_MHz": 5.08, "highest_NQR_line_MHz": 1.49}, "O2": {"Vzz_1e21_V_per_m2": 3.86, "asymmetry": 0.19, "isotope": "17O", "quadrupole_coupling_size_MHz": 2.39, "highest_NQR_line_MHz": 0.711}, "O3": {"Vzz_1e21_V_per_m2": 3.39, "asymmetry": 0.08, "isotope": "17O", "quadrupole_coupling_size_MHz": 2.1, "highest_NQR_line_MHz": 0.629}, "O4": {"Vzz_1e21_V_per_m2": 3.4, "asymmetry": 0.21, "isotope": "17O", "quadrupole_coupling_size_MHz": 2.1, "highest_NQR_line_MHz": 0.625}, "O5": {"Vzz_1e21_V_per_m2": 9.32, "asymmetry": 0.06, "isotope": "17O", "quadrupole_coupling_size_MHz": 5.77, "highest_NQR_line_MHz": 1.73}, "O6": {"Vzz_1e21_V_per_m2": 8.73, "asymmetry": 0.14, "isotope": "17O", "quadrupole_coupling_size_MHz": 5.41, "highest_NQR_line_MHz": 1.62}, "O7": {"Vzz_1e21_V_per_m2": 8.73, "asymmetry": 0.18, "isotope": "17O", "quadrupole_coupling_size_MHz": 5.41, "highest_NQR_line_MHz": 1.61}, "O8": {"Vzz_1e21_V_per_m2": 7.87, "asymmetry": 0.34, "isotope": "17O", "quadrupole_coupling_size_MHz": 4.87, "highest_NQR_line_MHz": 1.43}, "O9": {"Vzz_1e21_V_per_m2": 8.46, "asymmetry": 0.18, "isotope": "17O", "quadrupole_coupling_size_MHz": 5.24, "highest_NQR_line_MHz": 1.56}, "O10": {"Vzz_1e21_V_per_m2": 8.48, "asymmetry": 0.27, "isotope": "17O", "quadrupole_coupling_size_MHz": 5.25, "highest_NQR_line_MHz": 1.55}, "O11": {"Vzz_1e21_V_per_m2": 8.48, "asymmetry": 0.16, "isotope": "17O", "quadrupole_coupling_size_MHz": 5.25, "highest_NQR_line_MHz": 1.57}, "O12": {"Vzz_1e21_V_per_m2": 3.85, "asymmetry": 0.24, "isotope": "17O", "quadrupole_coupling_size_MHz": 2.38, "highest_NQR_line_MHz": 0.708}, "O13": {"Vzz_1e21_V_per_m2": 3.8, "asymmetry": 0.23, "isotope": "17O", "quadrupole_coupling_size_MHz": 2.35, "highest_NQR_line_MHz": 0.699}, "O14": {"Vzz_1e21_V_per_m2": 8.58, "asymmetry": 0.25, "isotope": "17O", "quadrupole_coupling_size_MHz": 5.31, "highest_NQR_line_MHz": 1.57}, "O15": {"Vzz_1e21_V_per_m2": 3.3, "asymmetry": 0.1, "isotope": "17O", "quadrupole_coupling_size_MHz": 2.04, "highest_NQR_line_MHz": 0.611}}}, "ground_state": {"method": "r²SCAN", "program": "dft", "energy_above_hull_meV_per_atom": 0, "magnetic_order": "none"}, "notes_on_the_results": {"notes": ["Where the asymmetry is near 1, Vzz's sign and axis say little."]}, "run_times": {"this_property": ["r²SCAN single point with electric field gradients (54 atoms, 48 k-points): 39 s on 16 vCPUs (AMD EPYC)."]}}